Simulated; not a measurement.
{"title": "GeH₂* → Ge* + H₂(g), bridging neighbouring atoms of two dimers in one row (Ge and Ge) on Ge(001)-2×1", "sort": "elimination from an adsorbed fragment", "process": "epitaxy on Ge from the vapour, or its doping, pretreatment or contamination", "equation": "GeH₂* → Ge* + H₂(g)", "surface": "Ge(001)-2×1: rows of dimers, eight to a cell. It is clean but for the reacting site. The site is neighbouring atoms of two dimers in one row (Ge and Ge), which the group bridges. In the equation, * marks a group on the surface.", "series": [{"series": "elimination from an adsorbed fragment, as the reaction changes (crystal: Ge; face: (001)-2×1; cover of the other sites: none; bridging neighbouring atoms of two dimers in one row (Ge and Ge))", "what_changes": "the reaction", "here": "GeH₂* → Ge* + H₂(g)"}, {"series": "elimination from an adsorbed fragment, as the crystal changes (reaction: GeH₂* → Ge* + H₂(g); face: (001)-2×1; cover of the other sites: none; site: neighbouring atoms of two dimers in one row, bridged)", "what_changes": "the crystal", "here": "Ge, bridging neighbouring atoms of two dimers in one row (Ge and Ge)"}, {"series": "elimination from an adsorbed fragment, as the site changes (reaction: GeH₂* → Ge* + H₂(g); crystal: Ge; face: (001)-2×1; cover of the other sites: none)", "what_changes": "the site", "here": "bridging neighbouring atoms of two dimers in one row (Ge and Ge)"}, {"series": "elimination from an adsorbed fragment, as the cover of the other sites changes (reaction: GeH₂* → Ge* + H₂(g); crystal: Ge; face: (001)-2×1; bridging neighbouring atoms of two dimers in one row (Ge and Ge))", "what_changes": "the cover of the other sites", "here": "none"}], "method": {"slab": "The slab has 7 atomic layers, and was built at the bulk's r²SCAN+rVV10 lattice constants. Its lowest two layers are held, as is the underside's ending of H. The top's reconstruction and cover were chosen, and weren't tested against others. For this record DFT relaxed all but the 64 held atoms of the slab's 147 (Ge₁₁₃H₃₄), in a periodic cell of 16.00 by 16.00 Å at 90° (2.56 nm²) that is 25 Å high.", "dft": "Plane-wave PAW DFT in our DFT code, with a cutoff of 510 eV (around which the plane waves fade out), the single k-point (0.25, 0.25), Gaussian smearing of 0.02 eV and a dipole correction. Each gas is one molecule in a box, at the same cutoff. Structures were converged on r²SCAN+rVV10's own forces, to 0.03 eV/Å unless a doubt says otherwise, by our optimiser, in which a learned potential only chooses the next point. Each energy is then a single point with a search for lower electronic states, magnetic ones included. The values in HSE06-D3(BJ), rev-vdW-DF2 and RPBE are such single points on r²SCAN+rVV10's structures, and not those methods' own minima or saddles. RPBE has no dispersion term, so can put a state that dispersion binds, as it does a large adsorbed molecule, far too high.", "search": "Paths were searched with the potential PET-MAD (PET-MAD-S 1.6, learned from r²SCAN without spin), with D3(BJ) added. From 2 choices of reacting atoms it relaxed 112 poses with the bonds half made, tried to climb from 17 of them to saddles, and drove the bonds from 10 other starts, and found 27 paths, repeats included. 6 of the lowest paths were then tried in DFT. The record gives one that runs downhill from the gas if there is one, and otherwise the lowest, preferring those without side reactions. Each saddle has a negative curvature in DFT, and was followed down on both sides. A lower path, or another reaction altogether, may exist.", "zero_point_terms": "They are harmonic, from the vibrations of 6 atoms at and around the reacting bonds, with all the others held. Each is for r²SCAN+rVV10's own states, and needn't suit a method whose value is between others."}, "known_errors": ["This sort of step hasn't been checked against measurements. Where 17 of our saddles' energies from the gas were set against experiments, mostly for small molecules on silicon and metals, r²SCAN+rVV10 was off by 0.38 eV on average (70% of their mean size), and too low in 16. On the same structures the error was 0.30 eV (55%) in rev-vdW-DF2, 0.28 eV (51%) in RPBE.", "In 94 random steps of this kind, a second search with two to four times the tries found a path more than 0.1 eV lower, or one with no barrier, in 6, where barriers averaged 1.0 eV. Six slower ones hadn't ended, and neither search can find a mechanism that wasn't among its routes.", "On our structures, mostly of non-metals, VASP's single points repeated 133 of r²SCAN+rVV10's barriers to 0.008 eV on average (1% of their mean size), and 159 reaction energies to 0.012 eV (1%). A finer k-mesh moved such values by under 0.01 eV on average (under 1%), and by 0.17 eV at most.", "Energies are electronic ones, extrapolated to no smearing, with no zero-point, thermal or entropy terms and no spin–orbit coupling. They hold for this slab and coverage, and the slab's size wasn't varied for this case."], "doubts": ["Some of these results are doubtful; see the notes after them."], "reacting_bonds": {"site_and_mechanism": "the group's H leaves with one of its own H atoms", "bonds_to_form": ["H146–H147"], "bonds_to_break": ["Ge145–H146", "Ge145–H147"]}, "outcome": "One saddle was found on the path.", "values": [{"quantity": "barrier", "definition": "The energy of the saddle less that of the surface before the step. The path itself starts 0.56 eV above the latter, and no barrier between those two was calculated.", "eV": {"r²SCAN+rVV10": 1.39, "HSE06-D3(BJ)": 1.4, "rev-vdW-DF2": 1.19, "RPBE": 1.24}, "agreement": "The slab's 3 methods with dispersion span 0.21 eV, or 15% of r²SCAN+rVV10's value.", "zero_point_term_to_add_eV": {"r²SCAN+rVV10": -0.1}}, {"quantity": "reverse barrier", "definition": "The energy of the saddle less that of the path's end.", "eV": {"r²SCAN+rVV10": 0.23, "HSE06-D3(BJ)": 0.31, "rev-vdW-DF2": 0.32, "RPBE": 0.31}, "agreement": "The slab's 3 methods with dispersion span 0.09 eV, or 39% of r²SCAN+rVV10's value.", "zero_point_term_to_add_eV": {"r²SCAN+rVV10": -0.04}}, {"quantity": "reaction energy", "definition": "The energy of the products apart less that of the surface before the step. It's negative where the step releases energy. The surface after was relaxed from this path's end, and may not be in its lowest form.", "eV": {"r²SCAN+rVV10": 0.47, "HSE06-D3(BJ)": 0.49, "rev-vdW-DF2": 0.22, "RPBE": 0.18}, "agreement": "The slab's 3 methods with dispersion agree on the sign, and span 0.27 eV, or 57% of r²SCAN+rVV10's value. RPBE, without dispersion, has the same sign as r²SCAN+rVV10.", "zero_point_term_to_add_eV": {"r²SCAN+rVV10": -0.13}}, {"quantity": "reaction energy to the lowest product found", "definition": "The same equation's energy, to the lowest product of a separate search over sites and conformers, which a learned potential proposed and DFT relaxed. No path to that product was calculated. Its route or site, before it relaxed: the group's H leaves with one of its own H atoms. In it Ge145 is bonded to Ge15, Ge11 and Ge27.", "eV": null}, {"quantity": "reaction energy before anything leaves", "definition": "The energy of the path's end less that of the surface before the step.", "eV": {"r²SCAN+rVV10": 1.16, "HSE06-D3(BJ)": 1.09, "rev-vdW-DF2": 0.86, "RPBE": 0.93}, "agreement": "The slab's 3 methods with dispersion agree on the sign, and span 0.30 eV, or 26% of r²SCAN+rVV10's value. RPBE, without dispersion, has the same sign as r²SCAN+rVV10.", "zero_point_term_to_add_eV": {"r²SCAN+rVV10": -0.06}}, {"quantity": "desorption energy of what leaves", "definition": "The energy of the products apart less that of the path's end. It includes the surface's relaxation afterwards, and no barrier to it was searched for.", "eV": {"r²SCAN+rVV10": -0.69, "HSE06-D3(BJ)": -0.61, "rev-vdW-DF2": -0.65, "RPBE": -0.75}, "agreement": "The slab's 3 methods with dispersion agree on the sign, and span 0.08 eV, or 12% of r²SCAN+rVV10's value. RPBE, without dispersion, has the same sign as r²SCAN+rVV10.", "zero_point_term_to_add_eV": {"r²SCAN+rVV10": -0.07}}], "rate_constants": {"about": "log₁₀ of rates in s⁻¹ over one saddle at one site, by harmonic transition-state theory. Each takes its method's energies, and r²SCAN+rVV10's quantum vibrations of the atoms that the zero-point terms cover, with those under 50 cm⁻¹ raised to that. The spread is that of the methods with dispersion. It isn't the whole error, since tunnelling, other paths, anharmonic motion and the other atoms' entropy are left out. None is given where a barrier is too low for the theory, or from a molecule that the method binds by under 3kT. They haven't been checked against measurements, and aren't rates of growth or etching.", "tables": [{"of": "From the surface before the step over the saddle.", "rates": [{"celsius": 300, "log10_per_second": {"r²SCAN+rVV10": 1.8, "HSE06-D3(BJ)": 1.7, "rev-vdW-DF2": 3.6, "RPBE": 3.1}, "spread_in_decades": 1.9}, {"celsius": 400, "log10_per_second": {"r²SCAN+rVV10": 3.5, "HSE06-D3(BJ)": 3.4, "rev-vdW-DF2": 5.0, "RPBE": 4.7}, "spread_in_decades": 1.6}, {"celsius": 500, "log10_per_second": {"r²SCAN+rVV10": 4.8, "HSE06-D3(BJ)": 4.7, "rev-vdW-DF2": 6.1, "RPBE": 5.8}, "spread_in_decades": 1.4}]}]}, "states": {"about": "All of these are r²SCAN+rVV10's, unless a key names another method. An atom's number is its place in the cell, and a bonded neighbour is any atom within about 1.3 times the sum of the covalent radii, which at a saddle can be a mere contact. Energies count from the surface before the step, with any arriving gas far away. An imaginary wavenumber is from DFT's curvature along a direction that the optimiser's model gave, so its size is a lower limit. Stiff vibrations are the harmonic ones above 1300 cm⁻¹, of the atoms around the reacting bonds alone. Bader's charges are left out where their basins were doubtful, and on a slab with covalent bonds between like atoms, where their signs can mislead. Löwdin's are on another scale, and are too positive by the electrons that their orbitals miss, as their mean shows. A slab's gap and edges are those of the whole thin slab at its k-points, surface states and underside included, so they aren't the material's own. Those points omit Γ, so they can overstate even the slab's gap, and serve only to compare states. Where a molecule has no bound empty level, its LUMO is a state of its box. The dipole is the whole cell's, and is positive where its positive end is on top.", "in_order": [{"state": "the surface before the step", "is": "a minimum", "energy_eV": 0.0, "lengths_Å": {"H146–H147": 2.49, "Ge145–H146": 1.54, "Ge145–H147": 1.54}, "stiff_vibrations_per_cm": [2033, 2065], "bonded_neighbours_Å": {"Ge145": "H147 1.54, H146 1.54, Ge11 2.52, Ge15 2.54", "H146": "Ge145 1.54", "H147": "Ge145 1.54"}, "loewdin_charges_e": {"Ge145": 0.23, "H146": -0.04, "H147": -0.03, "mean of all atoms": 0.03}, "gap_eV": {"r²SCAN+rVV10": 0.66, "HSE06-D3(BJ)": 0.99}, "band_edges_from_the_vacuum_eV": {"r²SCAN+rVV10": {"highest_filled": -5.02, "lowest_empty": -4.36}, "HSE06-D3(BJ)": {"highest_filled": -5.1, "lowest_empty": -4.11}}, "dipole_e_Å": -0.07}, {"state": "the path's start", "is": "a minimum", "energy_eV": 0.56, "lengths_Å": {"H146–H147": 2.47, "Ge145–H146": 1.91, "Ge145–H147": 1.6}, "other_bonds_since_the_reactants": "Ge11–H146 formed, and Ge11–Ge145 parted"}, {"state": "the saddle", "is": "a saddle", "energy_eV": 1.39, "lengths_Å": {"H146–H147": 1.05, "Ge145–H146": 1.81, "Ge145–H147": 1.71}, "angles_deg": {"Ge145–H146–H147": 68, "Ge145–H147–H146": 78}, "imaginary_wavenumber_per_cm": 881, "stiff_vibrations_per_cm": [1376, 1634], "bonded_neighbours_Å": {"Ge145": "H147 1.71, H146 1.81, Ge15 2.65, Ge11 2.81", "H146": "Ge145 1.81", "H147": "Ge145 1.71"}, "loewdin_charges_e": {"Ge145": 0.12, "H146": 0.1, "H147": 0.03, "mean of all atoms": 0.03}, "gap_eV": {"r²SCAN+rVV10": 0.66, "HSE06-D3(BJ)": 1.0}, "dipole_e_Å": 0.01}, {"state": "the path's end", "is": "a minimum", "energy_eV": 1.16, "lengths_Å": {"H146–H147": 0.76, "Ge145–H146": 2.34, "Ge145–H147": 2.3}, "stiff_vibrations_per_cm": [4062], "bonded_neighbours_Å": {"Ge145": "Ge11 2.58, Ge15 2.67", "H146": "H147 0.76", "H147": "H146 0.76"}, "loewdin_charges_e": {"Ge145": 0.18, "H146": 0.07, "H147": 0.08, "mean of all atoms": 0.03}, "gap_eV": {"r²SCAN+rVV10": 0.52, "HSE06-D3(BJ)": 0.86}, "dipole_e_Å": 0.02}, {"state": "the surface after the step", "is": "a minimum", "bonded_neighbours_Å": {"Ge145": "Ge11 2.48, Ge15 2.57, Ge27 2.57"}, "loewdin_charges_e": {"Ge145": 0.06, "mean of all atoms": 0.03}, "gap_eV": {"r²SCAN+rVV10": 0.67, "HSE06-D3(BJ)": 1.01}, "band_edges_from_the_vacuum_eV": {"r²SCAN+rVV10": {"highest_filled": -5.05, "lowest_empty": -4.38}, "HSE06-D3(BJ)": {"highest_filled": -5.13, "lowest_empty": -4.12}}, "dipole_e_Å": -0.11, "other_bonds_since_the_reactants": "Ge27–Ge145 formed"}, {"state": "the leaving gas", "is": "a molecule of H₂", "lengths_Å": {"H146–H147": 0.74}, "stiff_vibrations_per_cm": [4428], "bonded_neighbours_Å": {"H146": "H147 0.74", "H147": "H146 0.74"}, "loewdin_charges_e": {"H146": 0.04, "H147": 0.04, "mean of all atoms": 0.04}, "homo_lumo_gap_eV": {"r²SCAN+rVV10": 10.91, "HSE06-D3(BJ)": 11.48}}]}, "structures": {"about": "Positions in Å of the reacting groups and the atoms that hold them, with the vacuum along +z. The slab is periodic in its plane, so two bonded atoms may be printed a cell apart. The minima and saddles are r²SCAN+rVV10's.", "the path's start": "Ge11 8.93 8.15 15.24; Ge15 8.59 11.90 15.41; Ge145 7.87 10.38 17.38; H146 8.21 8.65 16.66; H147 6.44 10.37 16.67", "the saddle": "Ge11 8.88 8.25 15.34; Ge15 8.57 11.84 15.39; Ge145 8.25 10.09 17.36; H146 7.27 9.01 16.29; H147 6.67 9.70 16.81", "the path's end": "Ge11 8.87 8.26 15.39; Ge15 8.62 11.82 15.38; Ge145 8.23 9.94 17.23; H146 6.11 9.62 16.29; H147 5.96 10.11 16.85"}, "notes_on_the_results": {"doubts": ["As relaxed, the path's start differs from the surface as it was built and described: it has lost 1 Ge–Ge bond.", "The path's start lies 0.56 eV above the surface before the step. No path up to it was converged, so a higher saddle may lie there.", "The products apart lie below the path's end, so the surface or the molecule has rearranged, and the desorption energy is no plain binding energy.", "By the path's start, Ge11–Ge145 parted too. The equation doesn't show that, and the energies include it."]}, "run_times": ["relaxations with the learned potential PET-MAD and D3(BJ) (147 atoms): 71 s on 8 vCPUs (AMD EPYC).", "r²SCAN+rVV10 relaxation in our DFT code, with the learned potential PET-MAD choosing the steps, 6 runs (145 to 147 atoms): 141 to 905 s each on 16 vCPUs (AMD EPYC, Intel Xeon).", "r²SCAN+rVV10 single point in our DFT code, with a search for lower electronic states, 9 runs (145 to 147 atoms): 353 to 1,057 s each on 16 vCPUs (AMD EPYC, Intel Xeon, Intel Xeon 6975P-C).", "search for the step's paths with the learned potential PET-MAD and D3(BJ) (147 atoms): 795 s on 16 vCPUs (Intel Xeon).", "r²SCAN+rVV10 search for saddles and their ends in our DFT code, with the learned potential PET-MAD choosing the steps (147 atoms): 17,766 s on 16 vCPUs (Intel Xeon).", "search for the lowest product with the learned potential PET-MAD and D3(BJ) (147 atoms): 195 s on 16 vCPUs (AMD EPYC).", "r²SCAN+rVV10 relaxation of a molecule in our DFT code, with the learned potential PET-MAD choosing the steps (2 atoms): 41 s on 8 vCPUs (Intel Xeon).", "r²SCAN+rVV10 single point of a molecule in our DFT code, with a search for lower electronic states (2 atoms): 20 s on 8 vCPUs (AMD EPYC 9755).", "rev-vdW-DF2 single point in our DFT code, with a search for lower electronic states, 2 runs (145 to 147 atoms): 163 to 309 s each on 16 vCPUs (AMD EPYC, AMD EPYC 9755).", "RPBE single point in our DFT code, with a search for lower electronic states, 2 runs (145 to 147 atoms): 164 to 280 s each on 16 vCPUs (AMD EPYC, AMD EPYC 9755).", "HSE06-D3(BJ) single point in our DFT code, with a search for lower electronic states, 2 runs (145 to 147 atoms): 38 s each on one H100.", "rev-vdW-DF2 single point of a molecule in our DFT code, with a search for lower electronic states (2 atoms): 18 s on 8 vCPUs (Intel Xeon).", "RPBE single point of a molecule in our DFT code, with a search for lower electronic states (2 atoms): 9 s on 8 vCPUs (Intel Xeon).", "HSE06-D3(BJ) single point of a molecule in our DFT code, with a search for lower electronic states (2 atoms): 16 s on 8 vCPUs (Intel Xeon).", "rev-vdW-DF2 single points on 3 structures in our DFT code, with a search for lower electronic states (147 atoms): 526 s on 16 vCPUs (AMD EPYC).", "RPBE single points on 3 structures in our DFT code, with a search for lower electronic states (147 atoms): 586 s on 16 vCPUs (AMD EPYC).", "HSE06-D3(BJ) single points on 3 structures in our DFT code, with a search for lower electronic states (147 atoms): 106 s on one H100.", "r²SCAN+rVV10 force constants by finite differences in our DFT code, 4 runs (145 to 147 atoms): 568 to 1,895 s each on 16 vCPUs (AMD EPYC, AMD EPYC 9755).", "r²SCAN+rVV10 force constants by finite differences in our DFT code (2 atoms): 40 s on 8 vCPUs (Intel Xeon)."]}